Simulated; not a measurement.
{"formula": "C4S3Cl4", "space_group": "P-1", "property": "Bader charges", "method": {"name": "r²SCAN+rVV10, with Bader's analysis of the density", "program": "our DFT code", "known_error": "In our tests on over 100 crystals, our DFT code's and VASP's mean charges of an element differed by 0.01 e in the median, and by about 0.3 e at most, in perchlorates, where our DFT code's match a calculation with all the electrons."}, "notes": ["Sites are numbered by element in the order of the structure's list, and are given only where an element's atoms differ by 0.05 e or more.", "A Bader charge is not an oxidation state: in a salt it's usually smaller, and in an alloy it also counts how the atoms share the space.", "Our own script averages the atoms' charges, and gives any maximum of the density on a bond between two like atoms of a non-metal or metalloid to those atoms."], "caution": "The crystal's structure or ground state is in some doubt; see the notes after the results.", "structure": {"cell": {"a": 7.455, "b": 7.835, "c": 8.564, "alpha": 109.25, "beta": 103.42, "gamma": 97.31}, "sites": [["C", "2i", 0.159, 0.3276, 0.3608], ["C", "2i", 0.1888, 0.3925, 0.5457], ["C", "2i", 0.2251, 0.4669, 0.31], ["C", "2i", 0.2763, 0.5778, 0.625], ["S", "2i", 0.0439, 0.1076, 0.2143], ["S", "2i", 0.1161, 0.2569, 0.653], ["S", "2i", 0.3228, 0.6763, 0.4815], ["Cl", "2i", 0.2174, 0.4519, 0.107], ["Cl", "2i", 0.2589, 0.9644, 0.2298], ["Cl", "2i", 0.3362, 0.7108, 0.8382], ["Cl", "2i", 0.3573, 0.1628, 0.728]], "relaxed_in": "r²SCAN+rVV10", "starting_structure": "a measured one from the Crystallography Open Database"}, "values": {"mean_charges_e": {"C": -0.08, "S": 0.38, "Cl": -0.2}, "charges_of_unlike_sites_e": {"S1": 0.36, "S2": 0.35, "S3": 0.43, "Cl1": -0.12, "Cl2": -0.28, "Cl3": -0.13, "Cl4": -0.28}, "mean_basin_volumes_Å3": {"C": 9.4, "S": 22.6, "Cl": 29.3}}, "ground_state": {"method": "r²SCAN+rVV10", "program": "our DFT code", "energy_above_hull_meV_per_atom": 218, "magnetic_order": "none"}, "notes_on_the_results": {"notes": ["The remaining notes are on the crystal's structure and ground state.", "In our tests on crystals of molecules, so narrow a gap in r²SCAN+rVV10 was typically 25 to 40% narrower than HSE06's, which may itself be too narrow."]}, "run_times": {"this_property": ["Our DFT code, r²SCAN+rVV10 single point with Bader charges (22 atoms, 96 k-points): 13 s on 16 vCPUs (AMD EPYC)."]}}